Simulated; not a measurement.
{"formula": "C14H14BrNO3", "space_group": "P-1", "property": "electric field gradients and quadrupole couplings", "method": {"name": "r²SCAN+rVV10", "program": "dft", "known_error": "In our tests on 74 crystals, 83 quadrupole couplings of various elements lay typically 10% from the measured ones, and within 25% four times in five, though small ones can be far off."}, "notes": ["The gradients are for atoms at rest. Vzz is the tensor's principal value of largest size. A coupling is the size of eQVzz/h, for the isotope's tabulated quadrupole moment Q (Stone, IAEA, INDC(NDS)-0833, 2021). A site's number counts its element's sites in the structure's order.", "Our tests had no ²H, and no ¹⁴N in a molecule. Where water or a CH₃, NH₃ or NH₄ group turns, a measured coupling is an average, and can be far smaller.", "The remaining notes are on the crystal's structure and ground state.", "In a crystal of molecules, the gap in r²SCAN+rVV10 was typically 35 to 45% narrower than by G₀W₀ in our tests."], "caution": "Some of these results are doubtful; see the notes after them.", "structure": {"cell": {"a": 6.343, "b": 9.164, "c": 11.586, "alpha": 104.51, "beta": 100.18, "gamma": 94.72}, "sites": [["C", "2i", -0.0154, 0.0048, 0.277], ["C", "2i", 0.0767, 0.2334, 0.4582], ["C", "2i", 0.0858, 0.8494, 0.6564], ["C", "2i", 0.1485, 0.7369, 0.7314], ["C", "2i", 0.2172, 0.5562, 0.912], ["C", "2i", 0.2379, 0.7145, 0.9418], ["C", "2i", 0.2522, 0.4861, 0.0054], ["C", "2i", 0.2611, 0.2476, 0.053], ["C", "2i", 0.2952, 0.7992, 0.065], ["C", "2i", 0.3078, 0.5669, 0.1287], ["C", "2i", 0.3283, 0.7263, 0.1557], ["C", "2i", 0.3205, 0.3286, 0.1789], ["C", "2i", 0.3439, 0.483, 0.2178], ["C", "2i", 0.4071, 0.5635, 0.3497], ["H", "2i", 0.0258, 0.3379, 0.5068], ["H", "2i", 0.0389, 0.9396, 0.341], ["H", "2i", 0.1094, 0.1586, 0.5173], ["H", "2i", 0.1408, 0.0673, 0.7963], ["H", "2i", 0.1218, 0.0333, 0.2374], ["H", "2i", 0.1752, 0.488, 0.8188], ["H", "2i", 0.228, 0.264, 0.4314], ["H", "2i", 0.2033, 0.9102, 0.8902], ["H", "2i", 0.3123, 0.922, 0.0866], ["H", "2i", 0.2714, 0.6148, 0.3824], ["H", "2i", 0.3526, 0.26, 0.2421], ["H", "2i", 0.3729, 0.7935, 0.2497], ["H", "2i", 0.4585, 0.485, 0.4023], ["H", "2i", 0.4606, 0.3447, 0.6331], ["O", "2i", 0.1453, 0.6029, 0.6797], ["O", "2i", 0.2293, 0.3314, 0.9698], ["O", "2i", 0.2368, 0.1094, 0.012], ["N", "2i", 0.2006, 0.7963, 0.8549], ["Br", "2i", 0.3644, 0.9073, 0.6049]], "relaxed_in": "r²SCAN+rVV10", "starting_structure": "a measured one from the Crystallography Open Database"}, "values": {"sites": {"C1": {"Vzz_1e21_V_per_m2": 1.24, "asymmetry": 0.48}, "C2": {"Vzz_1e21_V_per_m2": 1.29, "asymmetry": 0.65}, "C3": {"Vzz_1e21_V_per_m2": 4.89, "asymmetry": 0.22}, "C4": {"Vzz_1e21_V_per_m2": 3.1, "asymmetry": 0.62}, "C5": {"Vzz_1e21_V_per_m2": 1.87, "asymmetry": 0.47}, "C6": {"Vzz_1e21_V_per_m2": -3.07, "asymmetry": 0.26}, "C7": {"Vzz_1e21_V_per_m2": -3.85, "asymmetry": 0.33}, "C8": {"Vzz_1e21_V_per_m2": -3.73, "asymmetry": 0.35}, "C9": {"Vzz_1e21_V_per_m2": 2.41, "asymmetry": 0.47}, "C10": {"Vzz_1e21_V_per_m2": 1.65, "asymmetry": 0.3}, "C11": {"Vzz_1e21_V_per_m2": 2.98, "asymmetry": 0.21}, "C12": {"Vzz_1e21_V_per_m2": 1.28, "asymmetry": 0.99}, "C13": {"Vzz_1e21_V_per_m2": 4.27, "asymmetry": 0.24}, "C14": {"Vzz_1e21_V_per_m2": 0.81, "asymmetry": 0.5}, "H1": {"Vzz_1e21_V_per_m2": 2.77, "asymmetry": 0.03, "isotope": "2H", "quadrupole_coupling_size_MHz": 0.192, "highest_NQR_line_MHz": 0.145}, "H2": {"Vzz_1e21_V_per_m2": 2.8, "asymmetry": 0.04, "isotope": "2H", "quadrupole_coupling_size_MHz": 0.193, "highest_NQR_line_MHz": 0.147}, "H3": {"Vzz_1e21_V_per_m2": 2.8, "asymmetry": 0.04, "isotope": "2H", "quadrupole_coupling_size_MHz": 0.193, "highest_NQR_line_MHz": 0.147}, "H4": {"Vzz_1e21_V_per_m2": 2.72, "asymmetry": 0.04, "isotope": "2H", "quadrupole_coupling_size_MHz": 0.188, "highest_NQR_line_MHz": 0.143}, "H5": {"Vzz_1e21_V_per_m2": 2.74, "asymmetry": 0.04, "isotope": "2H", "quadrupole_coupling_size_MHz": 0.189, "highest_NQR_line_MHz": 0.144}, "H6": {"Vzz_1e21_V_per_m2": 2.9, "asymmetry": 0.05, "isotope": "2H", "quadrupole_coupling_size_MHz": 0.2, "highest_NQR_line_MHz": 0.153}, "H7": {"Vzz_1e21_V_per_m2": 2.75, "asymmetry": 0.05, "isotope": "2H", "quadrupole_coupling_size_MHz": 0.19, "highest_NQR_line_MHz": 0.145}, "H8": {"Vzz_1e21_V_per_m2": 3.14, "asymmetry": 0.21, "isotope": "2H", "quadrupole_coupling_size_MHz": 0.217, "highest_NQR_line_MHz": 0.175}, "H9": {"Vzz_1e21_V_per_m2": 2.77, "asymmetry": 0.09, "isotope": "2H", "quadrupole_coupling_size_MHz": 0.191, "highest_NQR_line_MHz": 0.148}, "H10": {"Vzz_1e21_V_per_m2": 2.78, "asymmetry": 0.03, "isotope": "2H", "quadrupole_coupling_size_MHz": 0.192, "highest_NQR_line_MHz": 0.145}, "H11": {"Vzz_1e21_V_per_m2": 2.88, "asymmetry": 0.09, "isotope": "2H", "quadrupole_coupling_size_MHz": 0.199, "highest_NQR_line_MHz": 0.154}, "H12": {"Vzz_1e21_V_per_m2": 2.87, "asymmetry": 0.07, "isotope": "2H", "quadrupole_coupling_size_MHz": 0.199, "highest_NQR_line_MHz": 0.152}, "H13": {"Vzz_1e21_V_per_m2": 2.84, "asymmetry": 0.05, "isotope": "2H", "quadrupole_coupling_size_MHz": 0.196, "highest_NQR_line_MHz": 0.15}, "H14": {"Vzz_1e21_V_per_m2": 2.81, "asymmetry": 0.04, "isotope": "2H", "quadrupole_coupling_size_MHz": 0.194, "highest_NQR_line_MHz": 0.148}, "O1": {"Vzz_1e21_V_per_m2": -15.9, "asymmetry": 0.07, "isotope": "17O", "quadrupole_coupling_size_MHz": 9.83, "highest_NQR_line_MHz": 2.94}, "O2": {"Vzz_1e21_V_per_m2": 15.0, "asymmetry": 0.11, "isotope": "17O", "quadrupole_coupling_size_MHz": 9.28, "highest_NQR_line_MHz": 2.78}, "O3": {"Vzz_1e21_V_per_m2": -13.7, "asymmetry": 0.31, "isotope": "17O", "quadrupole_coupling_size_MHz": 8.51, "highest_NQR_line_MHz": 2.51}, "N": {"Vzz_1e21_V_per_m2": -6.57, "asymmetry": 0.42, "isotope": "14N", "quadrupole_coupling_size_MHz": 3.25, "highest_NQR_line_MHz": 2.77}, "Br": {"Vzz_1e21_V_per_m2": 67.9, "asymmetry": 0.08, "Vzz_axis": "towards a neighbouring C", "isotope": "79Br", "quadrupole_coupling_size_MHz": 507, "highest_NQR_line_MHz": 254}}}, "ground_state": {"method": "r²SCAN+rVV10", "program": "dft", "energy_above_hull_meV_per_atom": 200, "magnetic_order": "none"}, "notes_on_the_results": {"notes": ["By Löwdin's projections, Br's p orbital along the axis of Vzz holds 1.27 electrons, and the two across it 1.96 each on average. These counts move charge from anions to cations, so they compare only between sites with like neighbours, and to about 0.03 electron. In our tests such counts followed large changes of a gradient, but not always those of about 10%.", "Where the asymmetry is near 1, Vzz's sign and axis say little.", "The remaining notes are on the crystal's structure and ground state.", "Its volume ends 7% smaller than in the measured structure from which it began. The calculation leaves out thermal and zero-point expansion."]}, "run_times": {"this_property": ["r²SCAN+rVV10 single point with electric field gradients (66 atoms, 72 k-points): 34 s on 16 vCPUs (AMD EPYC).", "r²SCAN+rVV10 single point (66 atoms, 72 k-points): 38 s on 16 vCPUs (AMD EPYC).", "Together these used 19 vCPU-minutes."]}}